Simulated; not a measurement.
{"formula": "KYbS2", "space_group": "R-3m", "property": "optical response and colour of a metal", "method": {"name": "r²SCAN", "program": "dft", "known_error": "In our tests on 21 metals, its reflectance near 633 nm missed the measured one by 4 percentage points in the median, but by 19 to 28 in copper, TiN and AuAl₂, and in an earlier test by 38 in VN."}, "notes": ["The spectrum is that of independent particles, without local fields or spin–orbit coupling. The free electrons' damping isn't calculated, but taken as 0.1 eV. The transitions between bands are smeared by 0.1 eV, and their lifetimes, which would smooth peaks and dips, are left out.", "A reflectance is a flat surface's at normal incidence, and the colour is that of its mirror reflection in daylight. They and ε are means over polarisations. The film is free-standing and has that mean ε, and the sunlight is AM1.5G. The sphere is far smaller than the wavelength, and a value for a range is a mean over photon energy. The dip is the lowest clear local minimum from 390 to 750 nm, and its place is only rough.", "These are the figures of the magnetic order that is given, and can change much with that order. The plasma energy and colour can be far off if the moments are false. Correlation, which makes the electrons of a narrow f band heavier, is left out, so the real plasma energies are probably lower. r²SCAN misplaces the f levels of Yb, so the transitions from or to them are unreliable.", "The lowest plasmon is taken as the first energy at which ε₁ rises through zero with an ε₂ under 2, or under 5 if that zero is sharp. The strongest peak of energy loss can lie far higher. Over 8 eV ε₁ often grazes zero, so the plasmon can be many eV wide, and another zero could have counted. Its energy hasn't been tested against measurement.", "The remaining notes are on the crystal's structure and ground state.", "r²SCAN binds trivalent Yb too weakly, by about 0.6 eV for each Yb atom beyond its usual error, and divalent YbCl₂ by 0.4, in our tests against measurement. It also puts Yb's filled 4f levels too high, which narrows the gap of a compound of divalent Yb or closes it.", "r²SCAN can give a metal moments that are too large, or that the real one lacks, and can choose the wrong order."], "caution": "The crystal's structure or ground state is in some doubt; see the notes after the results.", "values": {"unscreened_plasma_energy_of_free_electrons_eV": 0.71, "polarisation_of_plasmon_and_onset": "across c", "lowest_plasmon_eV": 12.75, "interband_onset_eV": null, "reflectance_percent": {"450 nm": 17, "550 nm": 12, "633 nm": 11, "650 nm": 11}, "permittivity_at_633_nm": {"ε1": 3.7, "ε2": 0.95}, "dip_in_reflectance": {"wavelength_nm": 630, "reflectance_percent": 11}, "interband_ε2": {"0.5 eV": 0.8, "0.75 eV": 4.7, "1 eV": 2.5, "1.25 eV": 1.4, "1.5 eV": 1.2, "2 eV": 0.81, "3 eV": 1.6, "5 eV": 3.7}, "colour_CIELAB": {"L*": 42, "a*": 2, "b*": -10, "C*": 11}, "sunlight_absorbed_by_an_opaque_piece_percent": 85, "daylight_through_a_10_nm_film_percent": 91, "width_of_hyperbolic_range_eV": null, "absorption_of_a_small_sphere_in_water_um2_per_um3": {"400 to 700 nm": 3.0, "700 to 1350 nm": 4.1}, "mean_interband_ε2_from_800_to_2500_nm": 2.2}, "structure": {"cell": {"a": 4.018, "c": 21.696}, "sites": [["K", "3a", 0, 0, 0], ["Yb", "3b", 0, 0, 0.5], ["S", "6c", 0, 0, 0.2327]], "relaxed_in": "r²SCAN", "starting_structure": "a measured one from the Crystallography Open Database"}, "ground_state": {"method": "r²SCAN", "program": "dft", "energy_above_hull_meV_per_atom": 0, "magnetic_order": "antiferromagnetic"}, "notes_on_the_results": {"notes": ["The free electrons' plasma energy is 0.71 eV (0.8 across c and 0.3 along c). The plasmon is given for light polarised across c, where the crystal conducts best. That polarisation's ε₁ first rises through zero at 0.36 eV, but with an ε₂ of 2.1 that is too damped to count as a plasmon. With such a loss a zero counts only if its width is under a fifth of its energy, and this one's width is 0.08 eV, which depends on the assumed damping. The lowest zero that is sharp, or has little loss, is the plasmon at 12.75 eV.", "Up to 8 eV, the mean ε₂ of the transitions between bands has 5 peaks, of which the lowest in energy and the most prominent are 4.6 at 0.8 eV, 2.2 at 1.7 eV, 1.7 at 3.0 eV and 6.3 at 4.4 eV. For light polarised across c, the ε₂ of the transitions between bands is already over 1 at 0.3 eV, the lowest energy that is looked at, so no onset is given. But it falls under 1 higher up. Counting only energies below 5 eV, it stays there longest from 2.02 eV, and that stretch ends at 3.72 eV. A clear window, in which it stays under 1 just above the plasmon, is looked for only where the plasmon lies under 5 eV.", "At 633 nm, depending on the polarisation, it reflects 10% across c and 14% along c, a contrast of 4 points.", "Between 0.5 and 5 eV, a small sphere of it in water absorbs with its most prominent peak at 3.04 eV, where its cross-section for each volume is 7.2 μm² per μm³ and ε is 3.2 + 3.8i for the polarisation that absorbs most. By 5 eV that cross-section has risen further, to 32. The sphere's plasmon needs ε₁ near −3.5 and a small ε₂.", "From 0.3 eV, the lowest energy that is looked at, to 0.36 eV, ε₁ is negative for one polarisation and positive for another. But to count as hyperbolic it has to be larger in size than ε₂ in both, and no such range is 0.05 eV wide. Within that stretch it comes nearest at 0.30 eV, where ε is −4.2 + 4.3i across c and 5.2 + 0.62i along c.", "The order of its spins splits polarisations that the structure makes alike, so its contrast between polarisations and any hyperbolic range may owe something to that order, and aren't given as values.", "The remaining notes are on the crystal's structure and ground state.", "With an open 4f shell on Yb, the crystal may really have a gap: in our tests r²SCAN left none in NaYbS₂, to which HSE06 gave 2.2 eV."]}, "run_times": {"this_property": ["r²SCAN single point with independent-particle optics (16 atoms, 784 k-points, 132 empty bands, spin-polarised): 3.8 h on 16 vCPUs (AMD EPYC)."]}}